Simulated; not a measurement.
{"formula": "SmRhSn", "space_group": "P-62m", "property": "phonon-limited electrical resistivity", "method": {"name": "Harmonic phonons and their coupling to the electrons by linear response in r²SCAN, without spin–orbit coupling, and then the Boltzmann equation, whose result our own script scales to the converged plasma energy", "program": "our DFT code", "known_error": "In our tests it gave 0.35 to 1.6 times the measured resistivities of 37 compounds, and typically 0.85 times, but no crystal in those tests has 4f moments."}, "notes": ["The mesh of phonons stands for a supercell 12 Å wide. The electrons' smearing of 0.4 eV, with which the phonons were calculated, can hide a weak charge-density wave. For the sums over the Fermi surface, the phonons and their coupling were interpolated onto a much denser mesh.", "The resistivity that is given without an axis is the inverse of the conductivity's mean over directions, the mean free path is a mean too, and the plasma energy a root mean square.", "In our tests on 20 superconductors, λ in r²SCAN was typically 1.5 times the value inferred from experiment.", "The remaining notes are on the crystal's structure and ground state.", "Sm is calculated as trivalent, with its 4f electrons held in the core, so their moment and levels are left out. Its PAW file is pslibrary's, regenerated with an added f projector that was set by agreement with VASP.", "The ground state's values with spin–orbit coupling are our DFT code's without it, plus the changes that VASP finds in r²SCAN, since our DFT code can't add it with our PAW files that hold 4f electrons in the core."], "caution": "Some of these results are doubtful; see the notes after them.", "values": {"resistivity_300K_microohm_cm": 75, "resistivity_by_axis_300K_microohm_cm": {"a": 100, "c": 48}, "resistivity_rise_300K_percent_per_K": 0.35, "resistivity_77K_microohm_cm": 15, "resistivity_of_8nm_wire_along_best_of_three_axes_300K_microohm_cm": 61, "current_weighted_mean_free_path_300K_nm": 3.4, "drude_lifetime_300K_fs": 6.1, "electronic_thermal_conductivity_by_wiedemann_franz_300K_W_per_m_K": 9.8, "plasma_energy_eV": 3.3, "plasma_energy_by_axis_eV": {"a": 2.8, "c": 4.1}, "root_mean_square_fermi_speed_1e6_m_per_s": 0.31, "states_of_both_spins_at_fermi_level_per_eV_per_atom": 0.93, "electron_phonon_coupling_lambda": 0.85, "transport_electron_phonon_coupling": 0.88, "phonon_energy_below_which_half_of_the_transport_coupling_lies_meV": 12, "phonon_energy_below_which_half_of_the_resistivity_at_77K_lies_meV": 10}, "structure": {"cell": {"a": 7.551, "c": 3.948}, "sites": [["Sm", "3f", 0.4101, 0, 0], ["Rh", "1a", 0, 0, 0], ["Rh", "2d", "1/3", "2/3", 0.5], ["Sn", "3g", 0.7438, 0, 0.5]], "relaxed_in": "r²SCAN", "starting_structure": "a calculated one from the Materials Project"}, "ground_state": {"method": "r²SCAN", "program": "our DFT code", "energy_above_hull_meV_per_atom": 0, "magnetic_order_without_4f_moments": "none"}, "notes_on_the_results": {"notes": ["The density of states is averaged over much less than 0.1 eV, and a mean over that range differs from it.", "In μΩ cm, the resistivity is 1207 times the transport coupling, λ_tr, over the square of the plasma energy in eV, times 0.98 for how fully 300 K excites the phonons, and times 0.77 for the rest: the current favours the states that scatter least, and the bands change within kT of the Fermi level. The rise with temperature and the value at 77 K are by Ziman's formula, which at 77 K lay 10 to 80% above the full Boltzmann equation in our tests.", "The wire is a square one along c, the best of three directions at right angles, whose walls scatter every electron diffusely. Wires in other directions may differ: in our two tests on cubic metals, they gave up to 7% more in NiAl, and about twice as much in ReO₃.", "The mean free path isn't scaled to the converged plasma energy, and its convergence with the mesh for the Fermi surface wasn't checked. With an eighth of the points on the mesh for the Fermi surface, the resistivity comes out within 1%, and the wire's differs by 1%. The full mesh's density of states is within 3% of the converged one. The phonons' own mesh wasn't refined. At q = (0, 0, 0.5) and q = (0.5, 0, 0.5) in the reciprocal axes of the cell that is given, where a distortion would double the primitive cell, the phonons are merely interpolated, so an instability there could be missed.", "The Fermi level lies on a narrow peak, where the density of states is 40% above its mean over about 0.2 eV either way. The smeared phonons don't feel that peak, and scattering would wash it out, so λ may be too high. The 4f moments of Sm, which would scatter the carriers too, are left out.", "The remaining notes are on the crystal's structure and ground state.", "Learned potentials relaxed some other structures of this formula and put them higher, and DFT didn't calculate them, so one may still be lower."]}, "run_times": {"this_property": ["Our DFT code, r²SCAN single point, 2 runs (9 atoms): 17 s (54 k-points) and 41 s (637 k-points) on 4 vCPUs (Intel Xeon).", "Our DFT code, r²SCAN relaxation (9 atoms, 250 k-points, 7 steps): 60 s on 4 vCPUs (Intel Xeon).", "Our DFT code, r²SCAN relaxation (9 atoms, 637 k-points, 5 steps): 21 s on 16 vCPUs (Intel Xeon).", "Our DFT code, r²SCAN DFPT electron–phonon coupling with its ground state, Boltzmann resistivity and Eliashberg equations (9 atoms, 324 k-points, 12-point q-mesh, 6,144-point fine k- and q-mesh): 16 min on 60 vCPUs (Intel Xeon).", "Together these used 17 vCPU-hours."]}}